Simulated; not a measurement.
{"fragment": "CH3Cl", "formula": "CH3Cl", "face": "Ir(111)", "about": "Part of a network of reactions for the thermal atomic layer deposition of Ir on itself. The slab was cut from the crystal at rev-vdW-DF2's lattice (a = 3.859 Å), and is 11.1 Å thick, with its lowest 67% of atoms held. In rev-vdW-DF2's tests of this slab with Cl, CO and an adatom, a finer k-mesh than the energies' moved an energy of adsorption by up to 0.02 eV (1.0%), a wider cell (where the site was the same) by 0.05 eV (2.3%), and more held layers by 0.06 eV (2.9%), where the percentages are of those energies' mean size.", "method": "Plane-wave PAW DFT. rev-vdW-DF2 made the structures and vibrations, from starts that learned potentials proposed, and r²SCAN+rVV10, optB88-vdW and RPBE are single points on those structures. optB88-vdW is close kin to rev-vdW-DF2, so their agreement shows little, and RPBE has no dispersion, so it binds large fragments too weakly. A star marks what is adsorbed. Each fragment is alone in its cell on a clean face, where a film that grows is crowded and rough. Energies are electronic, with no zero-point energy unless they say so. The slab is Ir96, with its lowest 64 atoms held, in a cell of 1.03 nm² by 30 Å, with a dipole correction. Its k-mesh is 2×2 shifted for structures and 3×3 shifted for energies, which are extrapolated from a Gaussian smearing of 0.2 eV. Each energy had a search for lower electronic states. rev-vdW-DF2's also tested for a magnet, and the other methods have spin only where it found one. Free molecules and solids were relaxed in rev-vdW-DF2 too, in cells and meshes of their own, and each method has one cutoff for them and the slab. Atoms count as bonded within 1.22 times the sum of their covalent radii plus 0.1 Å, and hollows of different stacking aren't told apart. Wavenumbers are with the slab held still, so by the reduced mass the stretch of a bond to one of its atoms is too low, by up to about half where that atom is much the lighter.", "search": "The learned potential PET-MAD relaxed 40 starts, which were made by docking it at random sites. It then tried 16 changes to the lowest. Another learned potential relaxed 96 more starts. DFT relaxed 5 of the proposed structures.", "known_errors": ["Against 9 binding energies of H, O and small molecules on Ru, Rh and Ir, derived from measurements, the mean absolute error was 0.33 eV (29% of the mean size) in rev-vdW-DF2, 0.49 (43%) in r²SCAN+rVV10, 0.33 (29%) in optB88-vdW and 0.29 (25%) in RPBE. In rev-vdW-DF2, all of them were too strong. RPBE's error is mostly that of NH₃ and two alkanes, which it binds too weakly or not at all. In rev-vdW-DF2, 7 differences between them of over 0.2 eV (0.61 on average) were 25% off, and 100% had the right sign. So rev-vdW-DF2 missed our pass mark (0.2 eV and 25%, with differences under 50% off and 85% right in sign). Trends between faces are barely tested. No measured case had a halogen, a precursor or a large ligand, or was on Mo or a compound.", "A random 75 early fragments were searched again, about three times as hard and from another seed. In rev-vdW-DF2 that found a state over 0.1 eV lower (3% of a mean formation energy) in 6 of them, by at most 0.8 eV. The larger ones among them had had about 50 to 65 starts on PET-MAD, where later ones have 112."], "adsorption_energy_eV": {"reaction": "CH3Cl(g) → CH3Cl*", "rev-vdW-DF2": -0.57, "r²SCAN+rVV10": -0.75, "optB88-vdW": -0.59, "RPBE": 0.13, "range": "0.88 eV, 173% of their mean size (0.18 eV without RPBE)", "signs": "differ, but only by RPBE's"}, "formation_energy_eV": {"reaction": "CH4(g) + HCl(g) → CH3Cl* + H2(g)", "rev-vdW-DF2": 0.27, "r²SCAN+rVV10": 0.19, "optB88-vdW": 0.24, "RPBE": 1.07, "range": "0.88 eV, 199% of their mean size (0.08 eV without RPBE)", "signs": "agree"}, "desorption": {"about": "Whole, by detailed balance with an ideal gas, assuming that every collision sticks with no barrier, on 15 sites a nm². It may react sooner. The adsorbate's atoms vibrate harmonically on a rigid slab, with imaginary modes and those under 50 cm⁻¹ raised to that, which understates the entropy of what is loosely bound.", "°C": [200, 300, 400], "rev-vdW-DF2_zero_point_change_on_adsorbing_eV": 0.03, "free_energy_of_adsorption_at_10_Pa_eV": {"rev-vdW-DF2": [0.54, 0.76, 0.97], "r²SCAN+rVV10": [0.36, 0.58, 0.8], "optB88-vdW": [0.52, 0.74, 0.96]}, "log10_rate_constant_per_s": {"rev-vdW-DF2": [9.8, 10.7, 11.3], "r²SCAN+rVV10": [7.9, 9.1, 10.0], "optB88-vdW": [9.6, 10.5, 11.1], "range": [1.9, 1.6, 1.3]}, "unbound_at_this_structure_or_too_weakly_bound_for_a_rate_in": ["RPBE"]}, "in_rev-vdW-DF2": {"bonded": "Cl to 1 Ir", "bonds_to_the_slab_Å": {"Cl5–Ir(s)": [2.49]}, "own_bonds_Å": {"C1–H2": 1.1, "C1–H3": 1.09, "C1–H4": 1.1, "C1–Cl5": 1.81}, "bader_charge_e": 0.11, "bader_charges_e": {"C1": 0.09, "H2": 0.07, "H3": 0.06, "H4": 0.07, "Cl5": -0.19}, "work_function_eV": {"clean": 5.75, "with_it": 4.82}, "d_band_centre_of_the_bonded_atoms_when_clean_eV": -2.13, "largest_move_of_a_slab_atom_Å": 0.08, "wavenumbers_cm-1": "40 65 67 138 148 185 633 980 982 1302 1395 1403 2955 3061 3082", "structure_Å": "C1 0.00 0.00 3.30; H2 -0.03 -1.04 2.96; H3 -0.14 0.08 4.38; H4 0.91 0.51 2.95; Cl5 -1.42 0.85 2.56; Ir(s) -1.26 0.77 0.07"}, "run_times": ["a search for a fragment's poses with the learned potential PET-MAD (101 atoms): 249 s on 16 vCPUs (AMD EPYC).", "relaxations with a learned potential, and not DFT (101 atoms): 10 s on one shared H100.", "rev-vdW-DF2 relaxation of a slab, 6 runs (96 to 101 atoms): 58 to 373 s each on 16 vCPUs (AMD EPYC).", "rev-vdW-DF2 single point on a slab, with a search for lower electronic states, 3 runs (96 to 101 atoms): 37 to 805 s each on 16 vCPUs (AMD EPYC).", "r²SCAN+rVV10 single point on a slab, with a search for lower electronic states, 2 runs (96 to 101 atoms): 276 to 321 s each on 16 vCPUs (AMD EPYC).", "optB88-vdW single point on a slab, with a search for lower electronic states, 2 runs (96 to 101 atoms): 70 to 133 s each on 16 vCPUs (AMD EPYC).", "RPBE single point on a slab, with a search for lower electronic states, 2 runs (96 to 101 atoms): 52 to 98 s each on 16 vCPUs (AMD EPYC).", "rev-vdW-DF2 force constants of an adsorbate by finite differences in the DFT code (101 atoms): 990 s on 16 vCPUs (AMD EPYC)."]}